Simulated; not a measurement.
{"formula": "Cd4BeS5", "space_group": "I-4", "property": "point defect", "of": {"defect": "In on Cd's site"}, "method": {"name": "HSE06 supercell at one k-point, with the atoms held where r²SCAN left them after a search in PBEsol, and corrected for its size", "program": "VASP 6.6.1, with our DFT code for the band gap and the permittivities, and pydefect 0.10.1 for the correction"}, "notes": ["Charges from +1 to −1 were calculated, in a supercell of 50 atoms whose images lie 10.6 Å apart. There, at one mean-value k-point, away from Γ, VASP relaxed eleven defect structures with PBEsol, and then, with r²SCAN, the best at each charge that the defect held. A relaxation stops, often at its first step in the second functional, once it is predicted to gain under 4 meV more in the first or 8 meV in the second, and that gain is counted. One that runs out of steps may have up to 50 meV left. The size correction (after Kumagai and Oba) uses a static permittivity of 9.1.", "Only the nearest neighbours are listed, so longer bonds may be left out.", "The remaining notes are on the crystal's structure and ground state.", "The gap in r²SCAN is typically 20 to 30% too narrow, by our tests."], "caution": "Some of these results are doubtful; see the notes after them.", "values": {"host_band_gap_eV": 2.6, "stable_charges": [1, 0], "further_charges_may_be_stable": true, "transition_levels": [{"charges": "+1/0", "above_valence_band_eV": 2.56, "below_conduction_band_eV": 0.03, "kind": "shallow donor"}]}, "structure": {"cell": {"a": 8.922, "c": 5.691}, "sites": [["Cd", "8g", 0.1045, 0.2902, 0.4999], ["Be", "2a", 0, 0, 0], ["S", "2c", 0, 0.5, 0.25], ["S", "8g", 0.0837, 0.8217, 0.786]], "relaxed_in": "r²SCAN", "starting_structure": "a calculated one, made by putting other elements into a structure from the Materials Project or the Crystallography Open Database and relaxing it with the learned potential PET-OMat"}, "ground_state": {"method": "r²SCAN", "program": "our DFT code", "energy_above_hull_meV_per_atom": 25, "magnetic_order": "none"}, "notes_on_the_results": {"notes": ["VASP then ran HSE06 on four of the defect's structures and on the perfect cell, with the atoms held. Those are the states that were stable in r²SCAN or might become so, and the hybrid hasn't tested any other charge. The valence-band top is the perfect cell's highest level, moved by r²SCAN's step from its k-point to the true top, and the gap of 2.6 eV is HSE06's by our DFT code.", "As the Fermi level rises through the gap, the defect's charge goes from +1 to 0. (+1/0) is shallow: no deeper state of its electron was found, and a hydrogen-like model with a calculated band mass of 0.2 free-electron masses binds it by roughly 0.033 eV. No negative state was found to be stable in the gap (but no starting structure put a second electron into the first one's distortion).", "Counting from the valence-band top, the study from r²SCAN's energies, in the same gap, has (+1/0) at 2.48 eV. That study's energy at a charge of 0 isn't plain r²SCAN's, whose self-interaction tends to spread a carrier. The trapped electron's energy is taken from its orbital, as calculated in the same structure without that carrier. Not all of that study's levels are settled.", "At a charge of +1, it has 4 S at 2.48 to 2.50 Å, where Cd had 4 S at 2.54 Å.", "A shallow level's depth isn't the hybrid's own, since the model takes its mass and permittivity from the study in r²SCAN. HSE06 often makes so wide a gap too narrow, by a few tenths of an eV or, in the widest, by over 2 eV, so levels may lie further from one edge or both than is given, and one just inside the true gap may be missed."], "on_the_method": {"known_error": "Twenty donors' levels were 0.13 eV from measured ones on average, but the eight deeper than 0.1 eV were 0.3 off and the worst 1.2."}}, "run_times": {"this_property": ["Our DFT code, r²SCAN single point (10 atoms, 45 k-points): 7 s on 4 vCPUs (Intel Xeon 6975P-C).", "Our DFT code, HSE06 single point (10 atoms, 45 k-points): 35 s on 16 vCPUs (AMD EPYC).", "Our DFT code, r²SCAN single point with band energies (10 atoms, 5×5×5 k-mesh, bands at 4 k-points): 13 s on 4 vCPUs (AMD EPYC).", "Our DFT code, r²SCAN DFPT Γ-point phonons, permittivity and Born charges with their ground state (10 atoms, 81 k-points, further k-points of its own for the field's response): 49 s on 16 vCPUs (AMD EPYC).", "pydefect, finite-size charge corrections, 18 runs: 2 to 4 s each on 4 vCPUs, summing to 48 s.", "Its runs, timed or not, include those on the perfect crystal, and the semilocal search for the defect's structures."]}}